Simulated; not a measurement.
{"formula": "CsCl2", "space_group": "I4/mmm", "property": "refractive index and optical absorption", "method": {"name": "r²SCAN+rVV10 by independent particles, moved to HSE06's gap, without excitons, local fields, phonons or spin–orbit coupling", "program": "dft", "known_error": "In our tests on 54 crystals with direct gaps over 1.2 eV, it missed the refractive index measured below the gap by 3% on average, while Abbe numbers were about a quarter too high, and absorption near the edge was often only half the measured."}, "notes": ["Local fields, which are strong in a molecule or a molecular ion, would lower the index most along its bonds, and can halve the birefringence.", "The onsets share the error of HSE06's gap. In our tests on 150 semiconductors to which it gave 1 to 4 eV, HSE06 missed the measured gap by 0.3 eV on average, and was up to about 1 eV too narrow in ionic ones.", "Coordinates of k are in the reciprocal axes of the conventional cell.", "The remaining notes are on the crystal's structure and ground state.", "The gap of a halide in r²SCAN+rVV10 is typically 25 to 35% too narrow, by our tests."], "structure": {"cell": {"a": 4.676, "c": 20.34}, "sites": [["Cs", "4e", 0, 0, 0.1449], ["Cl", "4e", 0, 0, 0.3125], ["Cl", "4e", 0, 0, 0.4461]], "relaxed_in": "r²SCAN+rVV10", "starting_structure": "a calculated one from the Open Quantum Materials Database"}, "values": {"refractive_index_at_long_wavelengths": 1.86, "electronic_permittivity": 3.66, "refractive_index_at_589_nm": 2.01, "refractive_index_at_589_nm_by_polarisation": {"across c": 1.58, "along c": 2.88}, "birefringence_at_long_wavelengths": 0.896, "birefringence_at_589_nm": 1.294, "abbe_number": 6.2, "onset_of_direct_absorption_at_1_per_μm_eV": 3.23, "onset_above_band_gap_eV": 0.01, "onset_of_direct_absorption_at_10_per_μm_eV": 3.25, "direct_absorption_at_589_nm_per_μm": 0, "efficiency_of_an_ideal_solar_cell_0.5_μm_thick_by_direct_absorption_percent": 2.7}, "ground_state": {"method": "r²SCAN+rVV10", "program": "dft", "energy_above_hull_meV_per_atom": 28, "magnetic_order": "none"}, "notes_on_the_results": {"notes": ["Every transition is moved up by 0.68 eV, which makes the least direct gap 3.23 eV, as in HSE06. That is also its band gap.", "The transition across r²SCAN+rVV10's least direct gap, at the zone-boundary point k = (0, 0, 1), is allowed: its Kane energy 2|p|²/m is 3.60 eV, as a mean over polarisations (0.00 across c and 11 along c).", "Some polarisation reaches 1 per μm at 3.23 eV, and at 3.47 eV all of them do, a spread of 0.24 eV. By axis, it is first reached at 3.47 eV across c and 3.23 eV along c.", "Up to 10 eV, the mean ε₂, smoothed by 0.1 eV, has peaks of 18 at 3.5 eV and 2.0 at 8.3 eV.", "The mean indices, the absorption, its onsets and the efficiency are from n and k averaged over the three principal polarisations, whose permittivities are the eigenvalues of the complex tensor. The electronic permittivity is the mean of those eigenvalues in the static limit, and so needn't be the mean index squared.", "At photon energies where a polarisation has a negative ε₁ and an ε₂ under 0.05, it reflects light and hardly absorbs it, so its k counts as zero in the absorption, the onsets and the efficiency.", "The remaining notes are on the crystal's structure and ground state.", "The crystal's relaxation began in space group C2/m with 6 atoms in the primitive cell, and ended within 0.03 Å of the higher symmetry of space group I4/mmm."]}, "run_times": {"this_property": ["HSE06 single point with band energies (6 atoms, 60 k-points, bands at 5 k-points): 9 s on 16 vCPUs (AMD EPYC).", "r²SCAN+rVV10 single point with independent-particle optics, 2 runs (6 atoms, 72 k-points): 33 s (1 k-point for the optics, 16 empty bands) and 3.0 min (39 empty bands, k·p interpolation between the k-points) on 4 vCPUs.", "Together these used 16 vCPU-minutes."]}}